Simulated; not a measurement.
{"formula": "SrScZn17", "space_group": "R3m", "property": "orbital make-up of the electronic states", "method": {"name": "r²SCAN, with Löwdin's projections of the states", "program": "our DFT code", "known_error": "In our tests on 61 crystals, our DFT code and VASP agreed within 0.05 eV on a centre and 1 point on a share nine times in ten, but another choice of orbitals often changes a share by 10 to 60% of itself, and typically moves a centre by 0.1 eV, or by 0.3 for an early metal's d and 0.7 for a metal's p."}, "notes": ["Our DFT code projects the states on free atoms' orbitals, made orthogonal by Löwdin's method, and our own script averages over energy, so counts and shares are approximate.", "A shell's centre is the mean energy of the middle 80% of its filled states, over all its element's atoms, and its marks are the means around their 10% and 90% points. Its count includes its share of the bonds, so a formally empty shell has one too.", "In our tests against measurement (in arXiv:1505.05245 and arXiv:2007.11150), r²SCAN put the d states of Zn and Cd 1.6 to 3.2 eV too high.", "Energies are from the Fermi level, and states are counted down to −17 eV. A shell may have gaps between its marks, so its centre is a mean and needn't be a level. Weight in a distant band can pull a mark far out, and the centre too.", "Densities of states are of both spins, and are converged to about 5%, except beside narrow peaks and in dips. Those at the Fermi level are averaged over about 0.1 eV, so beside a steep edge they take in its tail.", "The empty d shell of Sr is projected on for the shares, and not for the counts.", "The d shells of Sr and Sc are wide enough to take in part of the neighbours' states, so their weight in the filled states and at the Fermi level can be too high."], "caution": "Some of these results are doubtful; see the notes after them.", "structure": {"cell": {"a": 8.898, "c": 13.008}, "sites": [["Sr", "3a", 0, 0, 0.001], ["Sc", "3a", 0, 0, 0.3299], ["Zn", "3a", 0, 0, 0.5584], ["Zn", "3a", 0, 0, 0.7572], ["Zn", "9b", 0.1671, 0.8329, 0.1493], ["Zn", "9b", 0.1684, 0.8316, 0.4971], ["Zn", "9b", 0.1745, 0.8255, 0.8438], ["Zn", "18c", 0.0395, 0.369, 0.3299]], "relaxed_in": "r²SCAN", "starting_structure": "a calculated one from the Alexandria database"}, "values": {"filled_shells": {"Sc 3d": {"electrons_per_atom": 2.3, "centre_eV": -1.48, "lower_mark_eV": -5.3, "upper_mark_eV": -0.2}, "Zn 3d": {"electrons_per_atom": 10.0, "centre_eV": -7.76, "lower_mark_eV": -8.5, "upper_mark_eV": -7.2}}, "states_at_the_fermi_level_per_eV_per_atom": 0.25, "mean_states_per_eV_per_atom_in_ranges_from_the_fermi_level": {"−1.5 to 0 eV": 0.33, "−0.3 to 0 eV": 0.29, "0 to 0.3 eV": 0.26, "0 to 1.5 eV": 0.24}, "shares_at_the_fermi_level_percent": {"Sc 3d": 18, "Sr 4d": 15, "Zn 3d": 2, "the rest": 65}, "states_at_the_fermi_level_per_eV_per_atom_of_its_element": {"Sr 4d": 0.71, "Sc 3d": 0.86, "Zn 3d": 0.006}}, "ground_state": {"method": "r²SCAN", "program": "our DFT code", "energy_above_hull_meV_per_atom": 50, "magnetic_order": "none"}, "notes_on_the_results": {"notes": ["Within 1.5 eV of the Fermi level the density of states, per eV and atom and averaged over about 0.1 eV, is highest (0.39) at −0.70 eV. Within 1.5 eV of the Fermi level it is lowest (0.17) at +0.80 eV.", "The rest of the states lies in shells that aren't named, such as most elements' outer s, or in no orbital, as between the atoms. At the Fermi level it is so large that the named shells are a poor description. Most metals' empty p shells aren't projected on, so their neighbours' counts and shares take in part of that weight."]}, "run_times": {"this_property": ["Our DFT code, r²SCAN single point with density of states, 2 runs (19 atoms, 6×6×6 k-mesh, 10×10×10 k-mesh for the density of states): 1.8 to 2.0 min each on 16 vCPUs (Intel Xeon).", "Of these, the runs added for the analysis of the shells (methods run: r²SCAN) used 33 vCPU-minutes.", "Of these, the runs added for the analysis of the Fermi level (methods run: r²SCAN) used 29 vCPU-minutes.", "A calculation may also rest on runs that weren't added for it."]}}